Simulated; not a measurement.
{"formula": "ZnMn3O7·3H2O", "space_group": "R-3", "property": "magnetic ground state among collinear orders", "method": {"name": "r²SCAN+U+rVV10 (U = 1.7 eV on Mn)", "program": "dft", "known_error": "On oxides and halides with a U in our tests, it told rightly whether a magnet has a net moment or is an antiferromagnet in 158 of 184, missed measured ordered moments by 0.3 μB on average, and gave an order to 10 of 11 that really have none. Its competing phases and elements may have used one too. Put on one zero, their energies agreed within 0.13 meV per atom in nine of ten, but about one magnetic run in fifty ended in another state."}, "notes": ["The moments are spins alone, and a site's is that within a sphere whose radius is about 0.4 of its atom's shortest bond.", "A label such as O1 counts that element's sites, in the structure's order.", "In our tests on oxides, the gap in r²SCAN with a U missed measured ones by 0.5 eV on average, and was about as often too wide as too narrow."], "caution": "Some of these results are doubtful; see the notes after them.", "values": {"magnetic_order": "ferromagnetic", "kind_of_order_is_decided_in_this_method": false, "net_moment_μB_per_formula_unit": 9.0, "magnetisation_T": 0.63, "site_moments_μB": {"Mn": 2.61, "O1": -0.04}, "list_of_orders": [{"order": "parallel spins", "energy_meV_per_magnetic_atom": 0}, {"order": "spins opposed in none of the Mn–Mn pairs at 2.81 Å, none at 2.89 Å and all at 6.98 Å", "energy_meV_per_magnetic_atom": 0.1}, {"order": "spins opposed in 1/3 of the Mn–Mn pairs at 2.81 Å, 1/3 at 2.89 Å and 1/6 at 6.98 Å", "energy_meV_per_magnetic_atom": 6.6}, {"order": "spins opposed in 1/3 of the Mn–Mn pairs at 2.81 Å, 1/3 at 2.89 Å and 1/3 at 6.98 Å", "energy_meV_per_magnetic_atom": 7.6}, {"order": "spins opposed in all of the Mn–Mn pairs at 2.81 Å, 5/9 at 2.89 Å and half at 6.98 Å", "energy_meV_per_magnetic_atom": 17.2}]}, "structure": {"cell": {"a": 7.527, "c": 20.405}, "sites": [["Zn", "6c", 0, 0, 0.1015], ["Mn", "18f", 0.0514, 0.2435, 0.666], ["O", "6c", 0, 0, 0.2871], ["O", "18f", 0.0445, 0.2389, 0.3812], ["O", "18f", 0.0544, 0.2595, 0.9488], ["O", "18f", 0.0647, 0.2493, 0.1649], ["H", "18f", 0.0221, 0.7121, 0.5215], ["H", "18f", 0.0032, 0.7739, 0.7925]], "relaxed_in": "r²SCAN+U+rVV10 (U = 1.7 eV on Mn)", "starting_structure": "a measured one from the Crystallography Open Database"}, "ground_state": {"method": "r²SCAN+U+rVV10", "program": "dft", "energy_above_hull_meV_per_atom": 0}, "notes_on_the_results": {"notes": ["By their coarse meshes of k-points, the list's energies can be several meV off.", "The magnetic order is undecided, since the lowest states are too close to rank with confidence. One of them has opposed spins and no net moment, and the values are for another.", "This is the lowest state found from 15 collinear starts. The list's distances and energies, per Mn, are from rougher runs with fewer k-points, on the structure relaxed from parallel spins. With the full k-points, and relaxed only where that promised a gain, the best other state lies 0.1 meV per Mn higher. The gap depends on the order: in r²SCAN+U+rVV10 and on the same k-points, another state, with opposed spins and no net moment, has a gap that is 0.07 eV wider. The list leaves out further states, from +8.3 up."]}}